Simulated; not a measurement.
{"formula": "Sr2PtGe3", "space_group": "Pmm2", "property": "optical response and colour of a metal", "method": {"name": "r²SCAN", "program": "dft", "known_error": "In our tests on 21 metals, its reflectance near 633 nm missed the measured one by 4 percentage points in the median, but by 19 to 28 in copper, TiN and AuAl₂, and in an earlier test by 38 in VN."}, "notes": ["The spectrum is that of independent particles, without local fields or spin–orbit coupling. The free electrons' damping isn't calculated, but taken as 0.1 eV. The transitions between bands are smeared by 0.1 eV, and their lifetimes, which would smooth peaks and dips, are left out.", "A reflectance is a flat surface's at normal incidence, and the colour is that of its mirror reflection in daylight. They and ε are means over polarisations. The film is free-standing and has that mean ε, and the sunlight is AM1.5G. The sphere is far smaller than the wavelength, and a value for a range is a mean over photon energy.", "The lowest plasmon is taken as the first energy at which ε₁ rises through zero with an ε₂ under 2, or under 5 if that zero is sharp. The strongest peak of energy loss can lie far higher. Over 8 eV ε₁ often grazes zero, so the plasmon can be many eV wide, and another zero could have counted. Its energy hasn't been tested against measurement."], "values": {"unscreened_plasma_energy_of_free_electrons_eV": 3.32, "least_unscreened_plasma_energy_over_polarisations_eV": 2.65, "polarisation_of_plasmon_and_onset": "along a", "lowest_plasmon_eV": 12.99, "interband_onset_eV": null, "reflectance_percent": {"450 nm": 46, "550 nm": 44, "633 nm": 45, "650 nm": 45}, "permittivity_at_633_nm": {"ε1": 3.7, "ε2": 18}, "interband_ε2": {"0.5 eV": 20, "0.75 eV": 20, "1 eV": 18, "1.25 eV": 15, "1.5 eV": 15, "2 eV": 17, "3 eV": 11, "5 eV": 5.5}, "colour_CIELAB": {"L*": 73, "a*": 1, "b*": -1, "C*": 2}, "sunlight_absorbed_by_an_opaque_piece_percent": 54, "daylight_through_a_10_nm_film_percent": 30, "width_of_hyperbolic_range_eV": 0.0, "absorption_of_a_small_sphere_in_water_um2_per_um3": {"400 to 700 nm": 12, "700 to 1350 nm": 5.1}, "mean_interband_ε2_from_800_to_2500_nm": 18}, "structure": {"cell": {"a": 4.249, "b": 4.664, "c": 7.493}, "sites": [["Sr", "1a", 0, 0, 0], ["Sr", "1c", 0.5, 0, 0.4887], ["Pt", "1b", 0, 0.5, 0.3237], ["Ge", "1b", 0, 0.5, 0.6496], ["Ge", "1d", 0.5, 0.5, 0.1691], ["Ge", "1d", 0.5, 0.5, 0.8358]], "relaxed_in": "r²SCAN", "starting_structure": "a calculated one, made by putting other elements into a structure from the Materials Project or the Crystallography Open Database and relaxing it with the learned potential PET-OMat"}, "ground_state": {"method": "r²SCAN", "program": "dft", "energy_above_hull_meV_per_atom": 30, "magnetic_order": "none"}, "notes_on_the_results": {"notes": ["The free electrons' plasma energy is 3.32 eV (3.9 along a, 2.6 along b and 3.3 along c). The plasmon is given for light polarised along a, where the crystal conducts best. That polarisation's ε₁ first rises through zero at 0.68 eV, but with an ε₂ of 17 that is too damped to count as a plasmon. The lowest zero that is sharp, or has little loss, is the plasmon at 12.99 eV.", "Up to 8 eV, the mean ε₂ of the transitions between bands has local peaks of 20 at 0.7 eV, 17 at 1.9 eV and 13 at 3.2 eV. For light polarised along a, the ε₂ of the transitions between bands is already over 1 at 0.3 eV, the lowest energy that is looked at, so no onset is given. A clear window, in which it stays under 1 just above the plasmon, is looked for only where the plasmon lies under 5 eV.", "At 633 nm, by axis, ε is −0.80 + 23i along a, 7.1 + 2.5i along b and 4.7 + 28i along c. Depending on the polarisation, it reflects 56% along a, 22% along b and 57% along c, a contrast of 34 points by the unrounded values.", "Between 0.5 and 5 eV, a small sphere of it in water absorbs with its most prominent peak at 0.79 eV, where its cross-section for each volume is 12 μm² per μm³ and ε is −3.2 + 2.6i for the polarisation that absorbs most. By 5 eV that cross-section has risen further, to 78. The sphere's plasmon needs ε₁ near −3.5 and a small ε₂.", "From 1.91 eV to 7.64 eV, ε₁ is negative for one polarisation and positive for another, and that is the widest of several such stretches. But to count as hyperbolic it has to be larger in size than ε₂ in both, and no such range is 0.05 eV wide. Within that stretch it comes nearest at 3.51 eV, where ε is −6.3 + 8.3i along a, 6.3 + 8.2i along b and −5.4 + 10i along c.", "The remaining notes are on the crystal's structure and ground state.", "The crystal lies 30 meV per atom above another structure of this formula, one from Alexandria in space group Fmmm."]}, "run_times": {"this_property": ["r²SCAN single point with independent-particle optics (6 atoms, 392 k-points, 196-point k-mesh for the optics, 98 bands, k·p interpolation between the k-points): 69 s on 4 vCPUs (AMD EPYC)."]}}